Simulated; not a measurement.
{"formula": "Rb2MoBr6", "space_group": "Fm-3m", "property": "magnetic ground state among collinear orders", "method": {"name": "r²SCAN+U+rVV10 (U = 2.7 eV on Mo)", "program": "dft", "known_error": "On oxides and halides with a U in our tests, it told rightly whether a magnet has a net moment or is an antiferromagnet in 158 of 184, missed measured ordered moments by 0.3 μB on average, and gave an order to 10 of 11 that really have none. Its competing phases and elements may have used any of our builds. Put on one zero, their energies agreed within 0.13 meV per atom in nine of ten, but about one magnetic run in fifty ended in another state."}, "notes": ["The moments are spins alone, and a site's is that within a sphere whose radius is about 0.4 of its atom's shortest bond. That holds only a third to three quarters of a 4d or 5d ion's spin."], "caution": "Some of these results are doubtful; see the notes after them.", "structure": {"cell": {"a": 10.456}, "sites": [["Rb", "8c", 0.25, 0.25, 0.25], ["Mo", "4a", 0, 0, 0], ["Br", "24e", 0.2443, 0, 0]], "relaxed_in": "r²SCAN+U+rVV10 (U = 2.7 eV on Mo)", "starting_structure": "a calculated one from the Materials Project"}, "values": {"magnetic_order": "ferromagnetic", "kind_of_order_is_decided_in_this_method": false, "net_moment_μB_per_formula_unit": 2.0, "magnetisation_T": 0.082, "site_moments_μB": {"Mo": 1.61}, "list_of_orders": [{"order": "parallel spins", "energy_meV_per_magnetic_atom": 0}, {"order": "spins opposed in half of the Mo–Mo pairs at 7.39 Å", "energy_meV_per_magnetic_atom": 0.2}, {"order": "spins opposed in 2/3 of the Mo–Mo pairs at 7.39 Å", "energy_meV_per_magnetic_atom": 0.6}, {"order": "no moments", "energy_meV_per_magnetic_atom": 1750}]}, "ground_state": {"method": "r²SCAN+U+rVV10", "program": "dft", "energy_above_hull_meV_per_atom": 3}, "notes_on_the_results": {"notes": ["By their coarse meshes of k-points, the list's energies can be several meV off.", "The magnetic order is undecided, since the lowest states are too close to rank with confidence. One of them has opposed spins and no net moment, and the values are for another. The spins lie 7.4 Å or more apart and hardly couple, so they would be paramagnetic at all but the lowest temperatures.", "This is the lowest state found from four collinear starts. The list's distances and energies, per Mo, are from rougher runs with fewer k-points, on the structure relaxed from parallel spins. With the full k-points, and relaxed only where that promised a gain, the best other state lies 0.2 meV per Mo higher. The gap depends on the order: in r²SCAN+U+rVV10 and on the same k-points, another state, with opposed spins and no net moment, has a gap that is 0.25 eV wider. In the list, the state at +1750 is a metal.", "The electrons with a U may settle in several states, and this is the lowest that a search found in this cell. The orbitals with a U have less symmetry than the starting structure, and the atoms were free to follow. A run that starts from free atoms' orbitals, with high parallel spins, ends instead in a metal. That lies 21 meV per atom above the lowest state that a search of the orbitals finds, with both on a starting guess that a learned potential had relaxed and DFT hadn't.", "The gap in r²SCAN+U+rVV10 may be too narrow, but a U on Mo or W can also open a gap in a crystal that is really a metal."]}}